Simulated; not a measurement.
{"formula": "Ca2HfS4", "space_group": "Cmmm", "property": "surface energy and band edges", "of": {"face": "(0 1 0)", "terminations": ["S, with 2 Ca at 0.24 Å beneath it as cut", "HfS2, with S at 2.56 Å beneath it as cut"]}, "method": {"name": "r²SCAN on a slab, with HSE06 for the band edges that are marked so", "program": "dft", "known_error": "In our tests on ten faces, ionisation energies were on average 0.4 eV off in HSE06 and 0.8 in r²SCAN, and up to 1.1 and 1.7 too low (MgO), and seven faces' affinities 0.3 and 0.4 eV off on average, and up to 0.9 and 1.2; the surface energy is untested."}, "notes": ["The band edges are the crystal's own, and leave out the face's states in the gap, which either side may hold.", "The cut breaks 6.4 Ca–S (2.81 Å) and 3.2 Hf–S (2.56 Å) bonds per nm², for the two new faces together.", "The slab's two sides differ, so its energy and stress are their means, and any pair of numbers is in the order of the terminations.", "The slab is bare and stoichiometric. A learned potential (PET-OMat) chose its cut and starting positions, from which r²SCAN relaxed it, with its middle held. A reconstruction may have been missed.", "The values leave out spin–orbit coupling.", "The remaining notes are on the crystal's structure and ground state.", "The gap in r²SCAN is typically 20 to 30% too narrow, by our tests."], "values": {"mean_surface_energy_J_per_m2": 0.56, "ionisation_energy_eV": [5.4, 6.72], "electron_affinity_eV": [3.32, 4.64], "ionisation_energy_hse06_eV": [5.76, 7.05], "electron_affinity_hse06_eV": [3.11, 4.4], "filled_surface_states_above_valence_top_eV": 0.54, "mean_tensile_surface_stress_averaged_over_directions_N_per_m": 0.7, "outer_atoms_move_out_from_slab_middle_A": [{"S": 0.14}, {"Hf": -0.29, "S": -0.01}]}, "structure": {"cell": {"a": 8.13, "b": 11.184, "c": 3.828}, "sites": [["Ca", "4e", 0.25, 0.25, 0], ["Hf", "2c", 0.5, 0, 0.5], ["S", "4g", 0.286, 0, 0], ["S", "4j", 0, 0.2713, 0.5]], "relaxed_in": "r²SCAN", "starting_structure": "a guess, made by putting other elements into another crystal's structure, and relaxing or resizing it with learned potentials", "slab": {"atoms": 28, "thickness_A": 22.4, "surface_cell": {"a": 3.83, "b": 8.13, "gamma": 90.0}}}, "ground_state": {"method": "r²SCAN", "program": "dft", "energy_above_hull_meV_per_atom": 4, "magnetic_order": "none"}, "notes_on_the_results": {"notes": ["Another cut of this face gives 0.53 J/m²."]}, "run_times": {"this_property": ["The learned potential PET-OMat, first guess at the structure, which DFT may not use (7 atoms): 6 s on 4 vCPUs (AMD EPYC).", "The learned potential PET-OMat, screening and relaxations of candidate slabs, 3 runs (at most 128 atoms): from 35 s (1 face) to 3.2 min (13 faces) on 16 vCPUs, summing to 4.5 min.", "r²SCAN relaxation in a fixed cell, 8 runs (cell with vacuum): from 15 s (21 atoms, 10 k-points, 4 steps) to 35 s (56 atoms, 5 k-points, 4 steps) on 16 vCPUs, summing to 3.1 min.", "r²SCAN single point, 13 runs: from 8 s (7 atoms, 81 k-points) to 55 s (28 atoms, 18 k-points, cell with vacuum) on 4 vCPUs (AMD EPYC), summing to 5.4 min.", "r²SCAN single point, 4 runs (cell with vacuum): from 15 s (42 atoms, 9 k-points) to 29 s (56 atoms, 12 k-points) on 16 vCPUs (AMD EPYC), summing to 85 s.", "r²SCAN single point with band energies, 4 runs (cell with vacuum): from 29 s (28 atoms, 18 k-points, bands at 26 k-points) to 74 s (56 atoms, 12 k-points, bands at 21 k-points) on 16 vCPUs (AMD EPYC), summing to 3.0 min.", "r²SCAN single point with band energies, 2 runs (7 atoms, 54 k-points, bands at 1 k-point): 7 s each on 4 vCPUs (AMD EPYC).", "HSE06 single point with band energies (7 atoms, 54 k-points, bands at 1 k-point): 12 s on 16 vCPUs (AMD EPYC).", "HSE06 single point, 4 runs (cell with vacuum): from 33 s (28 atoms, 4 k-points) to 2.6 min (42 atoms, 4 k-points) on 16 vCPUs, summing to 4.5 min.", "Together these used 4.9 vCPU-hours.", "These runs were for 4 cuts of its faces together."]}}